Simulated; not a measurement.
{"film": "amorphous Ga₂O₃", "defect": "an oxygen vacancy", "series": "Oxygen vacancies in amorphous Ga₂O₃, from site to site", "method": "Plane-wave PAW DFT in our DFT code, at the one k-point (¼, ¼, ¼) and at the film's own fixed lattice. r²SCAN found the structures, with the middle of a smooth cutoff at 330 eV in the searches and then at 540 eV. HSE06, DD-PBE0 and HISS are single points at those structures, at 510 eV. DD-PBE0 has 1/ε∞ = 0.307 of exact exchange, by the film's calculated ε∞, and HISS is a double range-separated hybrid. An even number of electrons was relaxed without spin, and then tested for a lower magnetic state in r²SCAN, but in the hybrids only at saddles with a narrow gap. \"HSE06, relaxed\" is no single point, but has each structure converged again in HSE06. At each charge DFT relaxed starting structures about the site, and for a full shell that stayed there a learned potential proposed more. The lowest form at the site was taken, which needn't be the lowest in the cell. Where hops were searched, it then settled, step by step, into any lower minimum that it reaches with its electrons kept, either over less than 0.2 eV or, if that minimum is no hop away, by a way no higher than its lowest hop. Values are for the settled form unless they say otherwise. A vacancy lies at that O site of the perfect film which is left over when all O are matched to those by the least movement, so it can move while trapped electrons stay on some of the same metals. An ionised one often settles at another site, and its main level then includes that move. Annealing, which wasn't done, would let an ionised one find lower sites and the glass close up further about it, and so raise its levels. A formation energy has the Fermi level at the conduction edge, counts O from ½O₂ and H from ½H₂ at rest, and has Kumagai and Oba's correction for a charge's images. A level (q/q′) is the Fermi level at which those charges tie. Levels are counted from the same method's conduction edge in the perfect cell, with its atoms at rest, so a negative one is in the gap and a positive one in the band. That edge is at Γ, from a 2×2×2 mesh. Electrons that spread over more than a quarter of the atoms are the band's, and give no value. Atoms' shares and charges, lengths and harmonic wavenumbers are r²SCAN's. A free energy adds the ideal gas and three modes for each atom that comes or goes, and no other change in the film's vibrations or edges. To see whether the glass itself had relaxed, each full shell's form was undone, with any missing O put back in the best of up to 25 holes. A form one hop away wasn't, and may include such a gain. It's the end of one of the lowest few hops, and others may end lower. In, Ga and Zn count as bonded to O within 2.65, 2.35 and 2.5 Å, and to H within 2.45, 2.2 and 2.25. A bond to O is broken or made if it passes that by 0.15 Å on both sides. Coordinates are in Å from the O, the vacant site, the H or the middle of two H.", "film's_making": "The film is modelled by 8 cubic, periodic and stoichiometric cells of 180 atoms, with no surface and no hydrogen of their own. A learned potential cooled each from a melt, at 10 K/ps from 1,900 to 700 K, at no pressure. r²SCAN relaxed the cells to zero pressure, though a cube keeps a shear stress of about 1 GPa, and aged them: it put a vacancy (neutral, and +2) or a proton at each O, or a hydride beside each metal atom, relaxed, undid that and relaxed again, and kept any form that was over 0.04 eV lower with no O–O or metal–metal bond. A wider search can still find lower ones. A sputtered or ALD film isn't made so, and its structure may differ.", "known_errors": "At 34 sites r²SCAN's search was repeated with twice the effort and another seed. Of their 60 forms, 49 kept their energy within 0.05 eV. Seven came out lower, by up to 0.4 eV (about 30% of r²SCAN's gap), and four higher, by up to 0.75. Forms in five compositions were relaxed again in cells eight times as large, in r²SCAN at the lower cutoff and with no new search. Some bare vacancies then gave their electrons to the band, and fell by 0.4 to 1.5 eV (30% of r²SCAN's gap or more), so the small cell can hold forms that a film wouldn't. They were all three neutral ones whose filled level lay within 0.3 eV of the conduction edge, three of 13 from there to 0.7, and seven of nine at +1 within 0.6, but none of 13 deeper forms. With electrons kept at the defect, 39 levels moved by 0.05 eV (root mean square; 4% of that gap), and 81 formation energies by 0.06, but 20 others, in which more than five atoms move over 0.5 Å, by 0.18 (15%). At the same structures, 16 r²SCAN levels differed in VASP by 0.04 eV, and 40 formation energies by 0.07 (root mean squares; 3 and 5% of the gap). From each method's conduction edge, 29 levels lay on average 0.57 eV higher in r²SCAN than in the RPA with G₀W₀'s edge, and 0.40 higher in HSE06 (19 and 14% of G₀W₀'s gap). DD-PBE0's and HISS's differed from the RPA's by 2 and 5% of it (root mean squares), though their gaps are 17% wider. Where the ionised vacancy barely stays at its site, how far it settles depends on the search. ", "lab_check": "We found no measured thermodynamic level or formation energy of this defect in an amorphous film, so those and their trends with composition are unchecked. In crystalline ZnO, each method makes the vacancy deep, with no stable +1 charge, as is observed. Its filled level's depth there was 32% (1.0 eV) less than its absorption peak's energy in HSE06, which misses our bar of 0.8 eV, and 9 to 11% less in DD-PBE0 and HISS. With no bar set, 53 neutral vacancies' filled levels in amorphous InGaZnO₄ were compared with the mean optical depths of states in two sorts of transistor, which were put down to vacancies only by comparison with DFT. On average HSE06's were 17 and 31% too shallow, DD-PBE0's 36 and 13% too deep, and HISS's within 15%. HSE06's gap of amorphous InGaZnO₄ is 21% under measured ones, and DD-PBE0's and HISS's are 8 to 9% over.", "cell": {"atoms": "Ga72 O108", "side_Å": 12.87, "film's_density_g/cm³": 5.26}, "site": "cell 5, site 116 (Ga3), an O that was chosen at random, apart from its cell's others", "that_O_in_the_perfect_film": {"its_metals_(and_how_many_O_each_has)": "Ga at 1.84 Å (5 O), Ga at 1.86 Å (4 O), Ga at 2.01 Å (5 O)", "Bader_charge_e": -1.32, "electron's_potential_energy_over_the_mean_at_O_eV": -0.12, "atoms_within_3.5_Å_xyz": "O 0.00 0.00 0.00; Ga 1.65 -0.67 -0.48; Ga -1.23 -0.52 1.29; Ga -0.76 1.58 -0.99; O -0.89 2.51 0.68; O -2.20 0.47 -1.74; O 2.27 -0.75 1.68; O 0.65 1.97 -2.10; O -1.46 -2.35 1.15; O 2.82 0.91 -0.56; O 1.62 -0.82 -2.42; O -0.65 -2.41 -1.73; O -0.56 -0.14 2.99; O -2.88 0.23 1.11; Ga -1.77 -1.16 -2.45; O 2.17 -2.47 -0.65; Ga 1.17 -0.82 3.19"}, "cell's_gap_eV": {"r²SCAN": 2.28, "HSE06": 3.43, "DD-PBE0": 4.73, "HISS": 4.48, "HSE06, relaxed": 3.5}, "calculated_static_permittivity_in_the_correction": 11.1, "charges": [{"charge": "+2", "starting_structures": "29, of which 9 went to another place or bonding", "has_settled_at_another_O_site": {"its_metals_(and_how_many_O_each_has)": "Ga at 1.82 Å (4 O), Ga at 1.91 Å (4 O), Ga at 2.00 Å (5 O)", "Bader_charge_e": -1.32, "electron's_potential_energy_over_the_mean_at_O_eV": 0.41}, "from_the_chosen_site_Å": 4.01, "film's_change": {"furthest_move": "O by 2.48 Å", "move_over_0.5_Å": "5 O and 4 Ga", "bonds_broken": "6 Ga–O", "bonds_made": "5 Ga–O"}, "atoms_within_3.5_Å_xyz": "O -1.22 -0.51 0.41; Ga -1.19 1.40 0.32; O 0.15 1.89 -0.87; Ga 0.20 0.56 -2.26; Ga -0.61 -0.61 2.19; Ga -1.61 -1.67 -1.03; O -0.66 1.34 2.09; O -0.62 -1.01 -2.36; O 0.84 -1.72 2.33; O 2.82 -0.93 0.66; O 2.06 0.12 -2.34; Ga 1.84 -2.51 0.93; O 1.40 -2.92 -0.81; O 3.03 1.55 -0.01; O -2.98 1.73 0.06; Ga 1.91 2.80 -0.69", "formation_energy_eV": {"r²SCAN": 3.54, "HSE06": 3.82, "DD-PBE0": 4.95, "HISS": 4.88, "HSE06, relaxed": 3.87}, "of_which_the_images'_correction_in_r²SCAN_eV": 0.53, "formation_energy_at_the_chosen_site,_before_it_settles_eV": {"r²SCAN": 5.74, "HSE06": 5.98, "DD-PBE0": 7.12, "HISS": 7.12, "HSE06, relaxed": 6.06}}, {"charge": "+1", "starting_structures": "5, of which 3 gave electrons to the conduction band and 1 trapped their charge elsewhere in the film", "trapped_electrons": {"of_the_highest_filled_level": "Ga with 3 O has 37% (and gains 0.52 e), Ga with 4 O has 8% (and gains 0.14 e)", "closest_of_those_metals": "Ga–Ga at 2.99 Å, against 3.26 in the perfect film"}, "has_settled_at_another_O_site": {"its_metals_(and_how_many_O_each_has)": "Ga at 1.83 Å (4 O), Ga at 1.97 Å (5 O), Ga at 2.10 Å (6 O)", "Bader_charge_e": -1.32, "electron's_potential_energy_over_the_mean_at_O_eV": 0.02}, "from_the_chosen_site_Å": 2.84, "film's_change": {"furthest_move": "O by 2.79 Å", "move_over_0.5_Å": "3 O", "bonds_broken": "3 Ga–O", "bonds_made": "2 Ga–O"}, "trapped_electrons'_Kohn–Sham_level_eV": {"r²SCAN": -1.39, "HSE06": -2.04, "DD-PBE0": -3.2, "HISS": -2.75, "HSE06, relaxed": -2.0}, "formation_energy_eV": {"r²SCAN": 4.61, "HSE06": 4.72, "DD-PBE0": 5.36, "HISS": 5.5, "HSE06, relaxed": 4.76}, "of_which_the_images'_correction_in_r²SCAN_eV": 0.14}, {"charge": "0", "starting_structures": "28, of which 3 gave electrons to the conduction band", "trapped_electrons": {"of_the_highest_filled_level": "Ga with 3 O has 21% (and gains 0.73 e), Ga with 3 O has 17% (and gains 0.51 e)", "closest_of_those_metals": "Ga–Ga at 2.45 Å, against 3.38 in the perfect film"}, "has_settled_at_another_O_site": {"its_metals_(and_how_many_O_each_has)": "Ga at 1.84 Å (5 O), Ga at 1.93 Å (5 O), Ga at 1.94 Å (5 O)", "Bader_charge_e": -1.33, "electron's_potential_energy_over_the_mean_at_O_eV": 0.54}, "from_the_chosen_site_Å": 3.02, "film's_change": {"furthest_move": "O by 2.06 Å", "move_over_0.5_Å": "5 O and 2 Ga", "bonds_broken": "6 Ga–O", "bonds_made": "4 Ga–O"}, "atoms_within_3.5_Å_xyz": "O 0.54 -1.17 1.45; O -0.30 -1.27 -1.48; Ga 0.69 0.24 -1.92; O -1.65 1.01 0.72; Ga -0.43 -2.05 0.16; Ga -0.93 -0.10 2.13; O 1.92 1.32 -1.09; O -2.08 -1.51 0.92; O 1.15 1.96 1.82; Ga 2.54 1.37 0.69; Ga -3.15 -0.07 0.11; O -0.43 1.40 -2.84; Ga 2.33 -1.93 1.38; O 3.26 -0.26 1.03", "trapped_electrons'_Kohn–Sham_level_eV": {"r²SCAN": -1.82, "HSE06": -2.61, "DD-PBE0": -3.77, "HISS": -3.33, "HSE06, relaxed": -2.59}, "formation_energy_eV": {"r²SCAN": 4.35, "HSE06": 4.12, "DD-PBE0": 4.22, "HISS": 4.5, "HSE06, relaxed": 4.12}, "a_lower_form_one_hop_away": {"hop": "the vacancy moves", "barrier_in_r²SCAN_eV": 0.29, "formation_energy_eV": {"r²SCAN": 4.25, "HSE06": 4.04, "DD-PBE0": 4.12, "HISS": 4.33, "HSE06, relaxed": 4.05}}, "formation_energy_at_the_chosen_site,_before_it_settles_eV": {"r²SCAN": 4.51, "HSE06": 4.31, "DD-PBE0": 4.44, "HISS": 4.74, "HSE06, relaxed": 4.31}}], "level_(+2/0)_from_the_conduction_edge_eV": {"r²SCAN": 0.4, "HSE06": 0.15, "DD-PBE0": -0.36, "HISS": -0.19, "HSE06, relaxed": 0.12}, "that_level_with_the_lower_forms_one_hop_away_eV": {"r²SCAN": 0.36, "HSE06": 0.11, "DD-PBE0": -0.42, "HISS": -0.27, "HSE06, relaxed": 0.09}, "stable_charge_at_the_conduction_edge,_before_any_hop": {"r²SCAN": "+2", "HSE06": "+2", "DD-PBE0": "0", "HISS": "0", "HSE06, relaxed": "+2"}, "those_methods_agree_on_it": false, "levels_with_every_charge_at_the_chosen_site_eV": {"(+2/0)": {"r²SCAN": -0.62, "HSE06": -0.84, "DD-PBE0": -1.34, "HISS": -1.19, "HSE06, relaxed": -0.88}}, "repeats": [{"method": "r²SCAN in VASP 6.6.1, with its usual PAW potentials (In_d, Ga_d, Zn, O and H), at 600 eV and at the same k-point and structures. Where a filled level lies within 0.5 eV of the conduction edge, the lower of a singlet and a triplet is taken. A charged cell's PBEsol start warns of BRMIX, as it begins from neutral atoms. The gases, the alignment, the gap and the edge are VASP's own, the last two from a run at Γ alone.", "cell's_gap_eV": 2.24, "formation_energy_by_charge_eV": {"+2": 3.61, "0": 4.38}, "level_(+2/0)_from_the_conduction_edge_eV": 0.39}], "notes": ["At charge +2, it settled further once its search was pooled with another in this cell.", "At charge +2, the film doesn't go back once the defect is undone, but in r²SCAN stays 0.48 eV over where it began."], "note_on_the_runs": "A run of rough relaxations has up to four, with the time of all and the steps of the longest.", "run_times": ["rough r²SCAN relaxations of a search, in our DFT code, 49 runs (179 to 180 atoms): 41 to 676 s each on 8 vCPUs (AMD EPYC, Intel Xeon).", "relaxations with a learned potential, and not DFT, 2 runs (179 atoms): 7 to 9 s each on one shared H100.", "rough r²SCAN relaxations of a search, in our DFT code, 9 runs (179 to 180 atoms): 178 to 6,286 s each on 4 vCPUs (AMD EPYC, AMD EPYC 9755, Intel Xeon).", "r²SCAN relaxation and single point, in our DFT code, 6 runs (179 to 180 atoms): 159 to 759 s each on 8 vCPUs (AMD EPYC, AMD EPYC 9755, Intel Xeon).", "single points in HSE06, DD-PBE0, HISS, with the search for lower states, in our DFT code, 2 runs (179 atoms): 38 to 122 s each on one H100.", "HSE06 relaxation and single point, in our DFT code, 2 runs (179 atoms): 22 to 55 s each on one H100.", "single points in HSE06, DD-PBE0, HISS, with the search for lower states, in our DFT code, 4 runs (179 to 180 atoms): 34 to 40 s each on one H200.", "HSE06 relaxation and single point, in our DFT code, 4 runs (179 to 180 atoms): 18 to 26 s each on one H200.", "the molecule O₂ in each method, in our DFT code (2 atoms): 46 s on one H200.", "r²SCAN force constants by finite differences, in our DFT code (180 atoms): 171 s on 8 vCPUs (AMD EPYC).", "r²SCAN relaxation and single point, in our DFT code (180 atoms): 20 s on one H200.", "single points in r²SCAN, HSE06, DD-PBE0, HISS, with the search for lower states, in our DFT code (180 atoms): 137 s on one H200.", "single points in HSE06, with the search for lower states, in our DFT code (180 atoms): 42 s on one H200."]}